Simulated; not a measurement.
{"formula": "SnSeS", "space_group": "P3m1", "property": "electric field gradients and quadrupole couplings", "method": {"name": "r²SCAN+rVV10", "program": "dft", "known_error": "In our tests on 74 crystals, 83 quadrupole couplings of various elements lay typically 10% from the measured ones, and within 25% four times in five, though small ones can be far off."}, "notes": ["The gradients are for atoms at rest. Vzz is the tensor's principal value of largest size. A coupling is the size of eQVzz/h, for the isotope's tabulated quadrupole moment Q (Stone, IAEA, INDC(NDS)-0833, 2021).", "Spin–orbit coupling is left out, which can move the gradients at and beside Sn. In our tests it moved some heavy elements' by next to nothing, and Bi's in Bi₂Se₃ by over half.", "The remaining notes are on the crystal's structure and ground state.", "The gap in r²SCAN+rVV10 is typically 20 to 30% too narrow, by our tests.", "With spin–orbit coupling a gap in r²SCAN+rVV10 is usually too narrow, so it needn't be nearer the real one than the gap without."], "values": {"sites": {"Sn": {"Vzz_1e21_V_per_m2": 0.71, "asymmetry": 0.0}, "Se": {"Vzz_1e21_V_per_m2": -5.4, "asymmetry": 0.0}, "S": {"Vzz_1e21_V_per_m2": -5.89, "asymmetry": 0.0, "Vzz_axis": "along c", "isotope": "33S", "quadrupole_coupling_size_MHz": 9.88, "highest_NQR_line_MHz": 4.94}}}, "structure": {"cell": {"a": 3.744, "c": 6.097}, "sites": [["Sn", "1a", 0, 0, 0], ["Se", "1b", "1/3", "2/3", 0.2611], ["S", "1c", "2/3", "1/3", 0.7624]], "relaxed_in": "r²SCAN+rVV10", "starting_structure": "a calculated one from the Materials Project"}, "ground_state": {"method": "r²SCAN+rVV10", "program": "dft", "energy_above_hull_meV_per_atom": 14, "magnetic_order": "none"}, "notes_on_the_results": {"notes": ["By Löwdin's projections, S's p orbital along the axis of Vzz holds 1.64 electrons, and the two across it 1.46 each on average. These counts move charge from anions to cations, so they compare only between sites with like neighbours, and to about 0.03 electron. In our tests an imbalance of under 0.2 electron followed the gradient poorly.", "The remaining notes are on the crystal's structure and ground state.", "Another structure of this formula, one from OQMD in space group Pmn2_1, lies 9 meV per atom below the crystal."]}, "run_times": {"this_property": ["r²SCAN+rVV10 single point with electric field gradients (3 atoms, 600 k-points): 8 s on 4 vCPUs (AMD EPYC).", "r²SCAN+rVV10 single point (3 atoms, 600 k-points): 8 s on 4 vCPUs (AMD EPYC).", "Together these used 64 vCPU-seconds."]}}